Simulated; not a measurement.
{"formula": "Ta2Ni3Al", "space_group": "P6_3/mmc", "property": "orbital make-up of the electronic states", "method": {"name": "r²SCAN, with Löwdin's projections of the states", "program": "our DFT code", "known_error": "In our tests on 61 crystals, our DFT code and VASP agreed within 0.05 eV on a centre and 1 point on a share nine times in ten, but another choice of orbitals often changes a share by 10 to 60% of itself, and typically moves a centre by 0.1 eV, or by 0.3 for an early metal's d and 0.7 for a metal's p."}, "notes": ["Our DFT code projects the states on free atoms' orbitals, made orthogonal by Löwdin's method, and our own script averages over energy, so counts and shares are approximate.", "A shell's centre is the mean energy of the middle 80% of its filled states, over all its element's atoms, and its marks are the means around their 10% and 90% points. Its count includes its share of the bonds, so a formally empty shell has one too.", "Energies are from the Fermi level, and states are counted down to −12 eV, or −17 for Ta 5d and Al 3p. A shell may have gaps between its marks, so its centre is a mean and needn't be a level. Weight in a distant band can pull a mark far out, and the centre too.", "Densities of states are of both spins, and are converged to about 5%, except beside narrow peaks and in dips. Those at the Fermi level are averaged over about 0.1 eV, so beside a steep edge they take in its tail.", "The rest of the states lies in shells that aren't named, such as most elements' outer s, or in no orbital, as between the atoms. Most metals' empty p shells aren't projected on, so their neighbours' counts and shares take in part of that weight.", "These states are calculated without spin–orbit coupling, which would split Ta 5d.", "The remaining notes are on the crystal's structure and ground state.", "The magnetic orders were compared without spin–orbit coupling, which is strong on Ta, and can change which is lowest."], "caution": "The crystal's structure or ground state is in some doubt; see the notes after the results.", "values": {"filled_shells": {"Ta 5d": {"electrons_per_atom": 4.1, "centre_eV": -2.45, "lower_mark_eV": -5.2, "upper_mark_eV": -0.4}, "Ni 3d": {"electrons_per_atom": 8.8, "centre_eV": -2.49, "lower_mark_eV": -4.1, "upper_mark_eV": -1.0}, "Al 3p": {"electrons_per_atom": 2.6, "centre_eV": -3.71, "lower_mark_eV": -6.6, "upper_mark_eV": -0.8}}, "states_at_the_fermi_level_per_eV_per_atom": 0.97, "mean_states_per_eV_per_atom_in_ranges_from_the_fermi_level": {"−1.5 to 0 eV": 1.03, "−0.3 to 0 eV": 0.82, "0 to 0.3 eV": 0.88, "0 to 1.5 eV": 0.65}, "shares_at_the_fermi_level_percent": {"Ta 5d": 45, "Ni 3d": 39, "Al 3p": 6, "the rest": 9}, "states_at_the_fermi_level_per_eV_per_atom_of_its_element": {"Ta 5d": 1.32, "Ni 3d": 0.76, "Al 3p": 0.36}}, "structure": {"cell": {"a": 4.871, "c": 7.722}, "sites": [["Ta", "4f", "1/3", "2/3", 0.0643], ["Ni", "6h", 0.8289, 0.6578, 0.25], ["Al", "2a", 0, 0, 0]], "relaxed_in": "r²SCAN", "starting_structure": "a calculated one from the Alexandria database"}, "ground_state": {"method": "r²SCAN", "program": "our DFT code", "energy_above_hull_meV_per_atom": 37, "magnetic_order": "ferromagnetic"}, "notes_on_the_results": {"notes": ["Within 1.5 eV of the Fermi level the density of states, per eV and atom and averaged over about 0.1 eV, is highest (1.58) at −1.25 eV. Within 1.5 eV of the Fermi level it is lowest (0.25) at +1.20 eV.", "The remaining notes are on the crystal's structure and ground state.", "DFT often gives a metal weak moments that the real one lacks, so this one's may not be real."]}, "run_times": {"this_property": ["Our DFT code, r²SCAN single point with density of states (12 atoms, 405 k-points, 2,304-point k-mesh for the density of states, spin-polarised): 46 s on 16 vCPUs (Intel Xeon)."]}}